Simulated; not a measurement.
{"material": "amorphous Hf₅₈La₃₄Sr₈ oxide", "family": "amorphous high-κ oxides", "design": {"base": "Hf", "second": "Sr", "second_percent": 8, "third": "La", "third_percent": 34, "fourth": null, "fourth_percent": 0, "nitrogen": 0}, "nominal_atomic_percent": {"Hf": 21.09, "La": 12.36, "O": 63.64, "Sr": 2.91}, "method": "One cell of this glass, which learned potentials quenched from the melt and DFT then relaxed. One cell's values scatter about the glass's. Springs kept the hot anions from pairing. So fast a quench leaves more disorder than a real glass has, and the composition may really crystallise or unmix. VASP then calculated the cells in r²SCAN+rVV10 at one k-point, without spin. A cell counts as relaxed if no force is over 0.15 eV/Å. A learned potential proposes how the ions follow a strain or a field, and directions in which it slides are pinned. That can leave one cell's modulus a fifth too high. The moduli are Voigt's averages, an upper bound. Neighbours are counted within 1.32 times the cation's usual distance to its three nearest anions, and their means are over the cations. The mean bond length averages each kind of bond's median. The formation energy is from the elements' crystals and molecules, whose runs had their own cutoff and k-meshes, with no correction. The electrons' responses are plain r²SCAN's. The spectrum is of independent electrons on a finer mesh, with the empty bands raised by HSE06's shift. Tauc's line is fitted where α is 30,000 to 200,000 per cm, and no gap is given where it ends well below the cells' lowest transitions. The index is at 633 nm, from ε∞ in a finite field, with that spectrum's dispersion.", "check_against_measurements": {"summary": "Against measurements on dense films and bulk glasses of oxides and oxynitrides, this method's mean error, and its root-mean-square error in a change, were: density 1% low and 5% (45 cases); Young's modulus 18% low and 21% (29 cases); index 1% high and 3% (34 cases); dielectric constant κ 3% low and 37% (76 cases); Tauc gap 13% low and 23% (31 cases, and 1 with no value). Over amorphous materials of all sorts, they were 1% high and 2% for 50 bond lengths, and 1% high and 13% for 53 coordination numbers. No formation energy or thermal conductivity was compared.", "properties": {"density": {"bar": "met", "least_change_taken_as_resolved": "12%"}, "Young's modulus": {"bar": "missed, with an error in a change of 21% (23% among films), against a bar of 11% and 64% for predicting no change", "least_change_taken_as_resolved": "26%"}, "refractive index": {"bar": "missed, with an error in a change of 4.1% among films, against a bar of 3.5% and 19% for predicting no change", "least_change_taken_as_resolved": "7%"}, "dielectric constant κ": {"bar": "missed, with an error in a change of 37% (45% among films), against a bar of 15% and 90% for predicting no change", "least_change_taken_as_resolved": "57%"}, "Tauc gap": {"bar": "missed, with an error in a change of 23%, against a bar of 9% and 39% for predicting no change", "least_change_taken_as_resolved": "26%"}, "mean bond length": {"bar": "missed, with an error in a change of 2.7% among films, against a bar of 2% and 22% for predicting no change", "least_change_taken_as_resolved": "4%"}, "mean coordination number": {"bar": "missed, with an error in a change of 13% (15% among films), against a bar of 10% and 69% for predicting no change", "least_change_taken_as_resolved": "17%"}}}, "known_limit": "In the comparison with measurements, five of nine films with much La or Zr had a calculated κ of 1.6 to 1.8 times the measured one, though two of LaLuO₃ had a third too little. So a rise in κ that comes from adding either may not be real.", "atoms_in_the_cell": {"Hf": 21, "La": 12, "O": 63, "Sr": 3}, "density_g_per_cm3": 7.411, "youngs_modulus_gpa": 91.164, "mean_coordination": 6.306, "mean_bond_length_angstrom": 2.261, "formation_energy_ev_per_atom": -3.71, "bulk_modulus_gpa": 88.786, "shear_modulus_gpa": 34.302, "failures": [], "structure_from_the_learned_potential": {"cubic_cell_side_angstrom": 11.466, "positions_angstrom": {"Hf": [[5.947, 10.166, 8.816], [3.069, 3.789, 0.494], [4.632, 7.71, 7.695], [1.569, 0.549, 6.095], [6.827, 8.822, 11.407], [7.031, 10.864, 2.428], [3.778, 10.872, 4.1], [10.54, 11.139, 7.924], [3.905, 8.295, 2.025], [1.186, 7.312, 0.085], [0.904, 9.756, 2.417], [7.566, 1.646, 7.359], [9.784, 10.828, 4.774], [1.706, 1.733, 9.914], [5.439, 5.424, 1.932], [1.231, 3.977, 5.832], [9.08, 5.804, 0.602], [7.84, 5.326, 3.624], [9.457, 2.438, 4.874], [4.374, 6.701, 10.682], [9.911, 5.325, 6.541]], "La": [[6.571, 8.591, 4.876], [1.904, 5.11, 8.898], [4.232, 2.107, 7.709], [1.224, 1.732, 2.613], [5.675, 2.313, 3.762], [8.904, 8.074, 8.443], [3.796, 6.006, 4.91], [4.169, 0.218, 0.621], [0.836, 8.306, 5.843], [10.153, 10.608, 11.265], [1.926, 9.72, 9.363], [6.747, 4.797, 7.293]], "O": [[4.048, 9.544, 8.344], [6.015, 2.725, 6.258], [10.944, 0.747, 6.182], [1.889, 1.682, 7.776], [6.036, 0.462, 7.96], [6.47, 8.86, 7.271], [9.617, 9.874, 6.596], [4.622, 3.448, 1.747], [0.41, 9.171, 0.335], [5.516, 7.319, 0.855], [3.051, 0.143, 10.033], [2.938, 7.596, 6.626], [0.152, 0.408, 9.664], [4.167, 8.757, 4.078], [1.298, 7.405, 9.56], [2.929, 10.159, 2.102], [7.34, 4.94, 1.547], [10.647, 7.134, 6.744], [2.516, 5.659, 11.213], [5.808, 11.076, 4.103], [3.68, 1.062, 2.99], [1.027, 10.326, 7.213], [8.232, 5.846, 5.521], [9.074, 0.906, 8.531], [5.62, 10.453, 10.772], [8.31, 0.867, 5.582], [8.247, 10.013, 3.834], [0.102, 4.396, 7.432], [3.375, 3.121, 9.817], [8.05, 3.27, 3.813], [3.056, 4.175, 6.64], [0.717, 3.447, 10.073], [3.754, 6.347, 2.578], [8.293, 7.373, 11.11], [1.657, 10.847, 4.302], [0.149, 11.381, 1.554], [10.72, 4.092, 4.896], [3.599, 0.372, 5.89], [7.771, 9.657, 9.677], [5.715, 7.915, 9.695], [8.158, 10.023, 0.957], [5.614, 9.644, 1.763], [4.159, 6.059, 8.762], [1.723, 3.904, 1.983], [9.449, 5.916, 2.639], [6.925, 3.015, 8.799], [5.688, 4.634, 3.868], [6.605, 6.929, 3.325], [11.08, 6.192, 0.462], [3.202, 8.239, 0.014], [11.048, 9.383, 3.943], [5.014, 4.948, 11.365], [8.969, 4.146, 11.091], [1.436, 5.763, 4.975], [8.816, 5.609, 8.195], [6.516, 1.152, 1.691], [10.242, 1.05, 3.663], [5.555, 6.645, 6.249], [10.539, 9.523, 9.19], [2.354, 1.844, 0.457], [1.504, 2.242, 4.912], [8.847, 3.293, 6.744], [1.625, 7.817, 2.225]], "Sr": [[6.821, 3.137, 11.325], [9.947, 3.29, 9.181], [0.337, 5.651, 2.831]]}}, "structure_relaxed_by_dft": {"cubic_cell_side_angstrom": 11.442, "positions_angstrom": {"Hf": [[5.942, 10.142, 8.816], [3.057, 3.78, 0.479], [4.627, 7.697, 7.684], [1.564, 0.565, 6.068], [6.818, 8.798, 11.399], [7.022, 10.833, 2.429], [3.759, 10.841, 4.1], [10.521, 11.119, 7.896], [3.902, 8.278, 2.02], [1.196, 7.289, 0.091], [0.897, 9.733, 2.389], [7.545, 1.64, 7.34], [9.758, 10.793, 4.757], [1.697, 1.74, 9.878], [5.426, 5.4, 1.926], [1.226, 3.971, 5.822], [9.062, 5.78, 0.61], [7.819, 5.301, 3.623], [9.452, 2.418, 4.879], [4.375, 6.693, 10.663], [9.877, 5.302, 6.536]], "La": [[6.565, 8.556, 4.873], [1.926, 5.111, 8.864], [4.231, 2.076, 7.72], [1.208, 1.723, 2.593], [5.662, 2.294, 3.764], [8.879, 8.059, 8.402], [3.783, 6.001, 4.891], [4.172, 0.243, 0.634], [0.831, 8.286, 5.834], [10.106, 10.562, 11.212], [1.916, 9.711, 9.362], [6.712, 4.788, 7.291]], "O": [[4.044, 9.525, 8.338], [6.008, 2.724, 6.25], [10.903, 0.773, 6.162], [1.855, 1.728, 7.737], [6.024, 0.458, 7.946], [6.48, 8.835, 7.271], [9.595, 9.851, 6.576], [4.613, 3.41, 1.727], [0.432, 9.156, 0.313], [5.506, 7.301, 0.853], [3.088, 0.2, 9.947], [2.922, 7.57, 6.637], [0.146, 0.427, 9.633], [4.146, 8.727, 4.071], [1.328, 7.384, 9.53], [2.923, 10.148, 2.095], [7.328, 4.925, 1.542], [10.604, 7.119, 6.731], [2.53, 5.662, 11.192], [5.79, 11.054, 4.091], [3.656, 1.062, 2.999], [1.027, 10.328, 7.198], [8.203, 5.848, 5.514], [9.046, 0.896, 8.518], [5.623, 10.449, 10.771], [8.277, 0.859, 5.564], [8.222, 9.972, 3.839], [0.11, 4.396, 7.424], [3.368, 3.136, 9.799], [8.036, 3.251, 3.816], [3.06, 4.185, 6.603], [0.732, 3.471, 10.066], [3.735, 6.321, 2.551], [8.264, 7.346, 11.097], [1.643, 10.821, 4.291], [0.123, 11.352, 1.534], [10.694, 4.09, 4.891], [3.588, 0.386, 5.883], [7.773, 9.643, 9.678], [5.702, 7.929, 9.686], [8.157, 9.992, 0.973], [5.608, 9.61, 1.768], [4.213, 6.027, 8.741], [1.699, 3.896, 1.962], [9.428, 5.908, 2.64], [6.882, 3.001, 8.792], [5.664, 4.616, 3.862], [6.573, 6.901, 3.307], [11.055, 6.188, 0.461], [3.201, 8.242, 0.005], [11.025, 9.359, 3.926], [5.005, 4.933, 11.342], [8.972, 4.099, 11.097], [1.422, 5.773, 4.975], [8.786, 5.595, 8.195], [6.498, 1.14, 1.683], [10.214, 1.034, 3.648], [5.542, 6.641, 6.229], [10.542, 9.498, 9.156], [2.341, 1.834, 0.442], [1.483, 2.245, 4.883], [8.845, 3.275, 6.743], [1.627, 7.796, 2.208]], "Sr": [[6.802, 3.115, 11.306], [9.938, 3.274, 9.172], [0.334, 5.647, 2.831]]}}, "run_times": ["melt and quench on the learned potential PET-MAD-S 1.6 (with VASP's single points, to correct its pressure), 6 runs (96 to 102 atoms): 5,899 to 9,606 s each on 4 vCPUs (AMD EPYC).", "r²SCAN+rVV10 relaxation in VASP, 6 runs (96 to 102 atoms): 541 to 3,178 s each on 16 vCPUs (AMD EPYC, Intel Xeon).", "r²SCAN response to a field in VASP, 4 runs (96 to 99 atoms): 2,019 to 4,123 s each on 16 vCPUs (AMD EPYC, Intel Xeon).", "r²SCAN+rVV10 force constants in VASP, 4 runs (96 to 99 atoms): 944 to 1,715 s each on 16 vCPUs (AMD EPYC).", "r²SCAN+rVV10 elastic constants in VASP, 6 runs (96 to 102 atoms): 1,347 to 3,643 s each on 16 vCPUs (AMD EPYC, Intel Xeon).", "HSE06 levels in VASP, 4 runs (96 to 99 atoms): 320 to 546 s each on 16 vCPUs (AMD EPYC, Intel Xeon).", "r²SCAN optical spectrum in VASP, 4 runs (96 to 99 atoms): 879 to 1,398 s each on 16 vCPUs (AMD EPYC)."]}